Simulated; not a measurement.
{"formula": "Ca2PdBi2", "space_group": "C2/m", "property": "relaxed structure and formation energy", "method": {"name": "r²SCAN+rVV10", "program": "our DFT code"}, "notes": ["The values with spin–orbit coupling rest on a further run, with no atom moved. All the others leave it out. In our tests on six compounds, our DFT code and VASP differed by 0.01 eV per atom on average in the coupling's effect on the formation energy.", "The hull is built from a list of measured and predicted phases of these elements, in the same method. Most of those were relaxed by a learned potential and then loosely by DFT, which in a few left the potential's cell as it was.", "In our tests the cohesive energies of 22 transition metals missed by 0.4 eV per atom on average, and a compound carries its elements' errors in proportion.", "Without spin–orbit coupling, which lowers free atoms of Tl, Pb, Bi and Po, the cohesive energy is too high.", "The states at the Fermi level are averaged over about 0.1 eV.", "A label such as Ca1 counts that element's sites, in the structure's order.", "The formation energy is relative to fcc Ca, fcc Pd (ferromagnetic in r²SCAN+rVV10, unlike the real metal; the moments lower that metal by about 10 meV per Pd atom) and rhombohedral Bi.", "Our list of phases has no other structure of this formula, so none was compared."], "structure": {"cell": {"a": 11.562, "b": 4.579, "c": 11.386, "beta": 115.45}, "sites": [["Ca", "4i", 0.0119, 0, 0.3416], ["Ca", "4i", 0.1736, 0, 0.1155], ["Pd", "4i", 0.3026, 0, 0.6686], ["Bi", "4i", 0.3392, 0, 0.4275], ["Bi", "4i", 0.4589, 0, 0.1215]], "relaxed_in": "r²SCAN+rVV10", "before_relaxation": {"source": "a calculated one from the Alexandria database", "space_group": "C2/m", "cell": {"a": 11.689, "b": 4.61, "c": 11.564, "beta": 114.81}, "sites": [["Ca", "4i", 0.0108, 0, 0.3403], ["Ca", "4i", 0.1735, 0, 0.1175], ["Pd", "4i", 0.3054, 0, 0.6732], ["Bi", "4i", 0.3376, 0, 0.4288], ["Bi", "4i", 0.4579, 0, 0.12]]}}, "values": {"formation_energy_eV_per_atom": -0.815, "energy_above_hull_meV_per_atom": 55, "cohesive_energy_eV_per_atom": 3.61, "band_gap_eV": 0.0, "states_at_fermi_level_per_eV_per_atom": 0.38, "unenhanced_sommerfeld_coefficient_mJ_per_K2_per_mol_of_atoms": 0.89, "density_g_per_cm3": 7.38, "volume_Å3_per_atom": 27.21, "magnetic_order": "none", "formation_energy_with_spin_orbit_eV_per_atom": -0.795, "band_gap_with_spin_orbit_eV": 0.0, "states_at_fermi_level_with_spin_orbit_per_eV_per_atom": 0.41, "dimensions_of_bonding": 3, "is_polar": false, "nearest_neighbours_Å": {"Pd–Bi": 2.75, "Ca–Pd": 3.17, "Ca–Bi": 3.23}, "neighbours": {"Ca1": "3 Pd (2 at 3.17 and 1 at 3.59 Å), 7 Bi at 3.25 to 3.48 Å and 2 Ca at 3.73 and 3.78 Å", "Ca2": "6 Bi at 3.23 to 3.40 Å, 2 Pd at 3.28 Å and 2 Ca at 3.74 and 3.78 Å", "Pd": "4 Bi (2 at 2.75, 1 at 2.77 and 1 at 2.95 Å) and 5 Ca (2 at 3.17, 2 at 3.28 and 1 at 3.59 Å)", "Bi1": "3 Pd (2 at 2.75 and 1 at 2.95 Å), 6 Ca at 3.23 to 3.48 Å and 1 Bi at 3.36 Å", "Bi2": "1 Pd at 2.77 Å, 7 Ca at 3.25 to 3.40 Å and 1 Bi at 3.29 Å"}, "lowest_mixture_of_other_formulas": [{"formula": "CaPdBi", "space_group": "Pnma", "share_of_atoms": 0.556, "formation_energy_eV_per_atom": -0.823, "structure_is_from": "the Materials Project"}, {"formula": "Ca11Bi10", "space_group": "I4/mmm", "share_of_atoms": 0.389, "formation_energy_eV_per_atom": -0.98, "structure_is_from": "the Materials Project"}, {"formula": "Ca3Pd4Bi8", "space_group": "Pbam", "share_of_atoms": 0.056, "formation_energy_eV_per_atom": -0.562, "structure_is_from": "the Materials Project"}], "energy_above_that_mixture_meV_per_atom": 55}, "notes_on_the_results": {"notes": ["DFT reaches this structure both by itself and after a learned potential has taken the relaxation's first steps. No distortion of lower symmetry was looked for, except any that an order of spins or orbitals brings, so the crystal may be unstable against one.", "No lower state came from starting with parallel or opposed spins."], "on_the_method": {"known_error": "On compounds with a large volume per atom in our tests, it missed measured formation enthalpies by 0.06 eV per atom and volumes by 1.7% on average. Its competing phases and elements may have used any of our builds. Put on one zero, their energies agreed within 0.13 meV per atom in nine of ten, but about one magnetic run in fifty ended in another state."}}, "run_times": {"relaxation_and_ground_state": ["The learned potential PET-MAD, first guess at the structure, which DFT may not use (10 atoms): 9 s on 4 vCPUs (Intel Xeon).", "Our DFT code, r²SCAN+rVV10 single point, 3 runs (10 atoms): from 16 s (128 k-points, light settings) to 48 s (40 k-points, spin-polarised) on 4 vCPUs (AMD EPYC), summing to 89 s.", "Our DFT code, r²SCAN+rVV10 single point, 10 runs: from 7 s (10 atoms, 162 k-points, light settings) to 21 s (20 atoms, 90 k-points, spin-polarised, light settings) on 16 vCPUs (AMD EPYC), summing to 2.3 min.", "Our DFT code, r²SCAN+rVV10 relaxation, 2 runs (10 atoms): 9 s (64 k-points, 5 steps) and 24 s (128 k-points, 8 steps) on 16 vCPUs (AMD EPYC).", "Our DFT code, r²SCAN+rVV10 single point with band energies (10 atoms, 200 k-points, bands at 254 k-points): 27 s on 16 vCPUs (AMD EPYC).", "Our DFT code, r²SCAN+rVV10 single point with density of states (10 atoms, 100 k-points, 800-point k-mesh for the density of states): 12 s on 16 vCPUs (AMD EPYC).", "Our DFT code, r²SCAN+rVV10+SOC single point with density of states (10 atoms, 100 k-points, 800-point k-mesh for the density of states): 55 s on 16 vCPUs (AMD EPYC).", "Together these used 78 vCPU-minutes."]}}